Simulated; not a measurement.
{"formula": "Na2Be2Si3O9", "space_group": "Pnma", "property": "large polarons", "method": {"name": "r²SCAN, by Fröhlich's model and Feynman's solution of it, from the band masses, the Born charges and the vibrations at Γ", "program": "dft", "known_error": "In our tests on six simple semiconductors and halides, the electrons' coupling lay within 20% of the value that follows from measurements in five (listed by Devreese, arXiv:cond-mat/0004497) and was half of it in CuCl (whose measured phonon we took from memory), and holes, edges of d or f bands and compounds of Pb, Bi or Po weren't tested."}, "notes": ["Masses are in electron masses, at the polar phonons' energy from each band edge, and α is the Fröhlich coupling. The model leaves out short-range forces, which can trap a carrier whatever its α.", "The remaining notes are on the crystal's structure and ground state.", "The gap in r²SCAN is typically 20 to 30% too narrow, by our tests."], "caution": "Some of these results are doubtful; see the notes after them.", "values": {"electron_frohlich_coupling": 3.25, "electron_polaron_binding_meV": 203, "electron_polaron_mass_m_e": 1.0, "hole_frohlich_coupling": 8.51, "hole_polaron_binding_meV": null, "hole_polaron_mass_m_e": null, "mean_longitudinal_polar_phonon_meV": 60}, "structure": {"cell": {"a": 11.758, "b": 9.42, "c": 6.812}, "sites": [["Na", "8d", 0.1509, 0.0306, 0.1536], ["Be", "8d", 0.0697, 0.0591, 0.5945], ["Si", "4c", 0.0037, 0.25, 0.9007], ["Si", "4c", 0.2541, 0.25, 0.4741], ["Si", "4c", 0.4375, 0.25, 0.1701], ["O", "4c", 0.0261, 0.25, 0.1416], ["O", "4c", 0.3066, 0.25, 0.2488], ["O", "4c", 0.3639, 0.25, 0.6232], ["O", "8d", 0.0406, 0.6092, 0.545], ["O", "8d", 0.0534, 0.1034, 0.8184], ["O", "8d", 0.1875, 0.1031, 0.498]], "relaxed_in": "r²SCAN", "starting_structure": "a calculated one from the Materials Project"}, "ground_state": {"method": "r²SCAN", "program": "dft", "energy_above_hull_meV_per_atom": 5, "magnetic_order": "none"}, "notes_on_the_results": {"notes": ["ε∞ is 2.37 and ε₀ is 6.70, and 1/ε∞ − 1/ε₀, as a mean over directions, is 0.273. The longitudinal polar modes that screen most lie between 17 and 142 meV. One mean stands for them only roughly.", "Electrons, at Γ: the conductivity mass is 0.51, and α uses ⟨√m⟩² = 0.51. Summed over the polar modes, α is 3.25, and with a mean phonon of 60 meV the length √(ħ/2mω) is 11.1 Å. The polaron is bound by 203 meV, and its mass is 1.0.", "Holes, at Γ: the conductivity mass is 3.3, and α uses ⟨√m⟩² = 3.6. Summed over the polar modes, α is 8.51, and with a mean phonon of 60 meV the length √(ħ/2mω) is 4.2 Å. The polaron is bound by 636 meV, and its mass is 280. With the band's anisotropy, the coupling is taken to add to the polaron's mass as α = 9.54 would in a round band. By direction and band, the masses run from about 2.2 to 7.5 or more, so one mass stands for them only roughly. The polaron's binding and mass count as no value, since so strongly coupled a carrier may well trap itself and hop, which a large polaron's model doesn't describe.", "The lowest vibration at Γ, at 18 cm⁻¹, is too near zero to tell whether the crystal would distort."]}, "run_times": {"this_property": ["r²SCAN DFPT Γ-point phonons, permittivity and Born charges with their ground state (64 atoms, 12 k-points, further k-points of its own for the field's response): 4.3 min on 16 vCPUs (Intel Xeon).", "r²SCAN single point with band energies (64 atoms, 12 k-points, bands at 56 k-points): 39 s on 16 vCPUs (Intel Xeon).", "Together these used 79 vCPU-minutes."]}}